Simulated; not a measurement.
{"formula": "Ca2BiO2(AsO4)", "space_group": "Cmc2_1", "property": "effective masses", "method": {"name": "r²SCAN without spin–orbit coupling or phonons, as the bare bands' conductivity masses, averaged over each edge's carriers at 300 K", "program": "The DFT code and BoltzTraP2 26.3.1"}, "notes": ["A carrier's mass is the harmonic mean over directions.", "The distance to the next band is the least at one k-point, among the states within 0.1 eV of the edge.", "Spin–orbit coupling on its heavy atoms can change the masses markedly.", "Coordinates of k are in the reciprocal axes of the conventional cell.", "The remaining notes are on the crystal's structure and ground state.", "With spin–orbit coupling a gap in r²SCAN is usually too narrow, so it needn't be nearer the real one than the gap without."], "caution": "Some of these results are doubtful; see the notes after them.", "structure": {"cell": {"a": 8.872, "b": 11.927, "c": 5.553}, "sites": [["Ca", "8b", 0.1973, 0.1061, 0], ["Bi", "4a", 0, 0.4099, 0.0096], ["As", "4a", 0, 0.1821, 0.4561], ["O", "4a", 0, 0.0522, 0.3276], ["O", "4a", 0, 0.1823, 0.7599], ["O", "8b", 0.1523, 0.4977, 0.7498], ["O", "8b", 0.1566, 0.2447, 0.344]], "relaxed_in": "r²SCAN", "starting_structure": "a measured one from the Crystallography Open Database"}, "values": {"electron_mass_mₑ": 0.91, "electron_masses_by_direction_mₑ": {"along c": 0.49, "along a": 0.91, "along b": 7.5}, "electron_density_of_states_mass_mₑ": 2.0, "effective_density_of_conduction_states_at_300_K_per_cm3": 7.2e+19, "conduction_bottom_at": "zone-boundary point k = (0.5, 0.5, 0)", "distance_to_the_next_conduction_band_eV": 0.65, "hole_mass_mₑ": 8.6, "hole_masses_by_direction_mₑ": {"along c": 5.6, "along b": 8.5, "along a": 19}, "hole_density_of_states_mass_mₑ": 8.5, "effective_density_of_valence_states_at_300_K_per_cm3": 6.2e+20, "valence_top_at": "zone-boundary point k = (0, 1, 0)", "distance_to_the_next_valence_band_eV": 0.32}, "ground_state": {"method": "r²SCAN", "program": "dft", "energy_above_hull_meV_per_atom": 0, "magnetic_order": "none"}, "notes_on_the_results": {"notes": ["The remaining notes are on the crystal's structure and ground state.", "Without spin–orbit coupling, a wide gap in r²SCAN of an oxide of Bi is typically within about 10% of the measured edge of absorption."], "on_the_method": {"known_error": "We have no test on bands as narrow as its holes', whose masses depend strongly on the functional, and whose real carriers often hop as small polarons."}}, "run_times": {"this_property": ["r²SCAN single point with band energies, 5 runs (20 atoms, 36 k-points): from 15 s (bands at 42 k-points) to 41 s (bands at 320 k-points) on 16 vCPUs, summing to 2.6 min.", "BoltzTraP2, band interpolation and Boltzmann transport (20 atoms, 3 bands, 504 irreducible k-points): 5 s on 4 vCPUs (AMD EPYC).", "Together these used 42 vCPU-minutes."]}}